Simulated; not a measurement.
{"material": "amorphous Ta₅₂Al₄₈ oxide", "nominal_atomic_percent": {"Al": 15.89, "O": 66.89, "Ta": 17.22}, "how_its_cells_were_made": "The learned potential PET-MAD-S 1.6 cooled 6 melts of about 103 atoms (starting temperature 3900 to 4500 K) at 87 to 99 K/ps, with its pressure corrected to DFT's, to 45% of their starting temperature, and then to 300 K in a few ps. VASP, in r²SCAN+rVV10 without spin, then relaxed each glass's atoms and volume at 0 K. Springs kept the hot anions from pairing. So fast a quench leaves more disorder than a real glass has, and the composition may really crystallise or unmix.", "cell": "Number 4 of 6. One cell's values scatter about the glass's.", "atoms_in_the_cell": {"Al": 16, "O": 69, "Ta": 18}, "structure": {"method": "A learned potential's quench, last relaxed in r²SCAN+rVV10 by our DFT code.", "cubic_cell_side_angstrom": 10.943, "positions_angstrom": {"Al": [[6.13, 8.67, 4.37], [1.7, 9.62, 9.39], [6.81, 9.91, 6.96], [7.15, 2.43, 7.46], [6.91, 3.68, 5.02], [2.79, 8.93, 4.05], [10.62, 9.94, 0.73], [0.42, 7.1, 5.49], [0.73, 3.76, 10.83], [6.95, 3.14, 10.14], [2.04, 0.92, 0.14], [0.46, 1.69, 8.33], [10.13, 9.77, 7.41], [7.08, 5.78, 3.14], [2.43, 5.91, 1.28], [2.99, 0.78, 7.88]], "O": [[8.94, 2.11, 2.82], [6.55, 6.08, 1.31], [2.02, 7.44, 4.64], [6.72, 4.06, 3.19], [5.94, 5.39, 7.81], [6.99, 5.53, 5.17], [8.24, 2.54, 8.86], [3.3, 2.57, 7.93], [1.33, 10.09, 0.13], [6.83, 0.79, 6.91], [10.59, 0.0, 3.48], [1.42, 0.87, 6.94], [5.88, 2.85, 8.71], [1.46, 1.18, 1.77], [4.4, 0.86, 3.67], [0.03, 5.27, 8.41], [10.08, 0.49, 8.58], [1.6, 6.98, 6.94], [6.1, 7.2, 3.32], [6.81, 1.99, 4.28], [6.34, 0.74, 1.9], [2.18, 2.77, 10.78], [10.86, 2.85, 7.11], [3.34, 4.45, 1.68], [4.28, 8.29, 4.87], [5.62, 3.04, 6.22], [5.62, 9.35, 2.65], [10.06, 0.69, 0.8], [7.61, 7.41, 8.95], [8.02, 9.11, 4.1], [3.98, 5.24, 6.05], [5.99, 9.49, 8.59], [5.87, 3.06, 0.73], [10.87, 5.35, 5.55], [8.82, 5.88, 2.93], [4.64, 9.41, 0.3], [6.7, 8.14, 6.2], [3.7, 7.1, 1.59], [4.02, 0.63, 6.48], [2.47, 7.89, 9.67], [7.18, 8.47, 0.38], [2.91, 5.26, 8.3], [1.51, 5.41, 10.67], [1.83, 10.18, 4.85], [10.07, 8.85, 2.01], [3.84, 1.13, 0.61], [8.4, 9.59, 7.77], [5.33, 7.13, 10.31], [9.32, 6.58, 0.34], [7.49, 4.77, 9.97], [10.04, 10.82, 5.86], [8.22, 3.47, 6.32], [8.85, 6.0, 7.24], [4.22, 7.68, 7.63], [7.65, 0.2, 10.07], [0.01, 3.53, 1.46], [10.76, 2.68, 9.78], [4.33, 4.29, 9.9], [3.06, 9.74, 2.54], [10.29, 8.48, 6.03], [0.49, 9.09, 8.32], [10.5, 7.55, 3.94], [3.34, 10.11, 8.73], [8.17, 2.52, 0.43], [0.92, 6.28, 2.05], [6.05, 10.22, 5.28], [1.74, 0.82, 9.3], [9.63, 9.3, 10.35], [0.67, 2.27, 4.19]], "Ta": [[5.42, 7.78, 1.43], [4.49, 8.61, 9.39], [10.0, 4.46, 6.88], [3.96, 3.28, 0.41], [10.85, 1.93, 2.44], [7.19, 2.34, 2.24], [7.91, 9.31, 9.71], [7.12, 6.43, 6.87], [0.72, 0.65, 5.19], [4.45, 4.01, 7.86], [5.4, 1.05, 5.34], [9.78, 9.33, 4.26], [3.41, 6.98, 6.1], [10.13, 6.88, 2.1], [1.57, 6.31, 8.83], [9.19, 1.38, 10.08], [4.5, 10.82, 2.01], [7.54, 6.44, 10.61]]}}, "density": {"method": "The volume that VASP's r²SCAN+rVV10 gave after the learned potential's quench.", "known_error": "It was 4% from the measured density (root mean square) in 45 oxide glasses and dense films.", "g_per_cm3": 6.07}, "thermal_conductivity": {"method": "Calculated by the harmonic theory of Allen and Feldman, in r²SCAN+rVV10 without spin, by our plane-wave PAW DFT code. That relaxed the cell's atoms again at its volume, to 0.003 eV/Å, and found its force constants by perturbation theory, at 500 eV and Γ. They were interpolated to 4×4×4 wavevectors, with the long-ranged forces of the Born charges. A mode's diffusivity sums its couplings to the others by the heat flux, and we gave that sum's delta function a Gaussian's standard deviation of 1.3 meV, which is four spacings of the lower half of the modes. The modes have Bose–Einstein statistics, and the structure is frozen at every temperature. Anharmonicity, the long free paths of sound waves, any electrons' heat and a film's interfaces are left out.", "known_error": "It usually reads low, and it failed its check on films. For about 55 bulk oxide glasses at room temperature, it gave a median 0.8 of the measured value, and 0.65 to 1.1 for eight in ten. About a quarter of those were measured as diffusivities, which we multiplied by our own heat capacities. For 19 oxide and nitride films the median was 0.8 too, but that range was 0.5 to 1.6, and it predicted the changes between one laboratory's films no better than assuming none. In–Zn and In–Ga–Zn oxides read 0.45 to 0.75, and no oxide of Hf or Zr could be checked. Other temperatures are nearly unchecked, and the cold values can be much lower still, as Si₃N₄'s was at 100 K.", "at_300_k_w_per_m_k": 0.744, "along_x_y_and_z_at_300_k_w_per_m_k": [0.768, 0.723, 0.742], "by_temperature_w_per_m_k": {"100 K": 0.327, "150 K": 0.474, "200 K": 0.589, "250 K": 0.677, "300 K": 0.744, "400 K": 0.834, "500 K": 0.887, "600 K": 0.921}}, "dielectric_response": {"method": "Perturbation theory in r²SCAN+rVV10 by our DFT code, on a shifted 2×2×2 mesh, with the ions' part from the harmonic modes at Γ. One soft mode can dominate that part in a cell.", "known_error": "These weren't themselves checked against measurements. In 356 oxide cells both constants were a median 2% above those of a method in VASP, whose static constant erred by about 25% against measured oxides. That one was 1.6 to 1.8 times too high for five of nine films with much La or Zr, and only 0.4 to 0.6 of the four highest measured constants, those of Nb₂O₅, SrTa₂O₆, LaLuO₃ and a bismuth borate.", "electronic_dielectric_constant": 3.61, "static_dielectric_constant": 12.8, "mean_born_charges_e": {"Al": 3.17, "O": -2.16, "Ta": 5.46}}, "run_times": ["r²SCAN+rVV10 relaxation, perturbation theory with a field and Allen–Feldman sums in our DFT code (103 atoms): 516 s on 16 vCPUs (AMD EPYC)."]}